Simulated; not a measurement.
{"title": "Diffusion of Li through Ta, as an interstitial", "series": ["Guests in Ta, between the sites", "Li in elemental metals, between the sites"], "method": "Plane-wave PAW DFT in our DFT code, in a neutral periodic cell of the ideal crystal, of fixed size, at 0 K, with no zero-point energy or spin–orbit coupling. The learned potential PET-OMat-S 1.0 proposed starting structures, and gives none of the values. r²SCAN relaxed them with quicker settings: a 2×2×2 k-mesh, a smearing of 0.2 eV, coarser grids, larger cores for a host's late metals, and plane waves that fade out around 390 eV. r²SCAN's energies are single points at those structures, on a 5×5×5 mesh (interpolated from a coarser one) with that cutoff at 390 eV and a search for lower electronic and magnetic states, and are extrapolated from a smearing of 0.1 eV to none. PBEsol, RPBE and optB86b-vdW gave single points on the coarse mesh, with spin only where r²SCAN has moments and with those structures stretched to each one's own lattice, and take r²SCAN's correction for the mesh. Tantalum has 13 valence electrons.", "search": "The potential found 3 forms and tried 24 paths between them. r²SCAN then made 9 relaxations, screened the saddles that could matter by single points, and made 22 climbing-image elastic bands, from bent starts. No saddle's vibrations were calculated. The search lets the guest push out a host atom that stays near, but adds no other defect to the ideal crystal. This is diffusion through the perfect lattice, while in a real film grain boundaries are often much faster.", "definitions": "The migration barrier is the highest saddle of the lowest path found on which the guest can travel without end, over the defect's lowest form. The highest saddle over the guest's own element is the solution energy plus the barrier. The guest comes from body-centred cubic Li. A relaxation volume is by how much the defect would swell a free crystal, and directions are on the conventional cell's three axes.", "known_errors": "Against measurements, the main method's activation energies, by the lower of both routes, were 24% off on average (0.28 eV, and at worst 56% too low, for Ni in Zr) for 5 fast diffusers in Ti and Zr. Differences between guests in one host were off by 0.26 eV, which is 26% of their mean size, and 6 of the 6 over 0.3 eV had the right sign. That misses our mark for the values. The barrier wasn't checked apart from the other terms. In tests, a final mesh 1.6 times as dense moved 9 barriers by 0.01 eV on average (0.4% of their size, and 0.03 eV at most), and 21 vacancies' formation energies by 0.03 eV on average (1.4% of their size, and 0.13 eV at most). Cells of twice the size moved 14 barriers by 0.09 eV on average (3.0% of their size, and 0.39 eV at most), and 12 vacancies' formation energies by 0.07 eV on average (2.3% of their size, and 0.29 eV at most). VASP in our DFT code's place moved 7 barriers by 0.01 eV on average (0.3% of their size, and 0.02 eV at most), and 4 vacancies' formation energies by 0.01 eV on average (0.3% of their size, and 0.02 eV at most). The search can miss a lower path or form. Of 53 routes that a test searched again, twice as hard and with other potentials, 4 ended with a saddle or a resting form over 0.1 eV lower, and 2 with one that much higher, by up to 23% of the barrier. ", "doubts": ["Some of these results are doubtful; see the notes after them."], "host": {"name": "Ta", "structure": "body-centred cubic", "space_group": "Im-3m (229)", "r²SCAN lattice constants, Å": [3.305, 3.305, 3.305], "r²SCAN bulk modulus, GPa": 201, "supercell": "108 sites, at least 14.02 Å from their images"}, "values": {"migration barrier, eV": {"r²SCAN": 0.0, "PBEsol": -0.01, "RPBE": -0.01, "optB86b-vdW": -0.01}, "solution energy, eV": {"r²SCAN": 3.98, "PBEsol": 4.21, "RPBE": 3.97, "optB86b-vdW": 4.14}, "highest saddle over the guest's own element, eV": {"r²SCAN": 3.98, "PBEsol": 4.2, "RPBE": 3.97, "optB86b-vdW": 4.14}, "highest saddle over the guest on a host's site, eV": {"r²SCAN": 2.29, "PBEsol": 2.51, "RPBE": 2.45, "optB86b-vdW": 2.47}, "directions": "That barrier is for travel in all three dimensions.", "agreement": "r²SCAN, PBEsol, RPBE and optB86b-vdW put the migration barrier from -0.01 to 0.00 eV."}, "rates": {"about": "Each is log₁₀ of a rate in s⁻¹, as ν exp(−E/kT) with that functional's energy. ν is 6.1 THz, the frequency in a sine-shaped well of the limiting hop's r²SCAN height, length and mass. That leaves out the entropy and the number of equivalent hops, which can add two or more decades, and an error of 0.1 eV is 0.75 decades at 400 °C. Where the barrier is under a few kT, this law doesn't hold.", "one interstitial's passages over the highest saddle": {"100 °C": {"r²SCAN": 12.8, "PBEsol": 12.8, "RPBE": 12.8, "optB86b-vdW": 12.8}, "400 °C": {"r²SCAN": 12.8, "PBEsol": 12.8, "RPBE": 12.8, "optB86b-vdW": 12.8}, "800 °C": {"r²SCAN": 12.8, "PBEsol": 12.8, "RPBE": 12.8, "optB86b-vdW": 12.8}}}, "the lowest form, in r²SCAN": {"form": "The guest lies off the sites, 1.48 Å from the nearest.", "guest's nearest atoms' distances, Å": {"Ta": [2.12, 2.25, 2.25, 2.58, 2.58]}, "guest's Bader charge, e": 0.75, "guest's Bader volume, Å³": 2.5, "guest's moment, μB": 0.0, "relaxation volume, Å³": 13.6, "atoms around the guest (x y z from it, Å)": "Ta 0.00 1.50 1.50; Ta -1.99 -0.74 -0.74; Ta 1.99 -0.74 -0.74; Ta 0.00 -2.36 1.05; Ta 0.00 1.06 -2.36; Ta 0.00 -2.21 -2.21; Ta -1.62 2.68 -0.61; Ta -1.62 -0.61 2.68; Ta 1.62 2.68 -0.61; Ta 1.62 -0.61 2.68"}, "the highest saddle, in r²SCAN": {"on a hop in which": "the guest moves 0.96 Å", "guest's nearest atoms' distances, Å": {"Ta": [2.12, 2.25, 2.25, 2.58, 2.58]}, "guest's Bader charge, e": 0.75, "guest's Bader volume, Å³": 2.5, "guest's moment, μB": 0.0, "relaxation volume, Å³": 13.6, "atoms around the guest (x y z from it, Å)": "Ta 1.50 0.00 1.50; Ta -0.74 1.99 -0.74; Ta -0.74 -1.99 -0.74; Ta 1.06 0.00 -2.36; Ta -2.36 0.00 1.05; Ta -2.21 0.00 -2.21; Ta 2.68 1.62 -0.61; Ta -0.61 1.62 2.68; Ta 2.68 -1.62 -0.61; Ta -0.61 -1.62 2.68"}, "path": {"about": "Energies here are r²SCAN's with the quicker settings, over form A, which is the lowest with the final ones. These hops can be repeated without end, and each round advances the guest by 0.95 Å along [1 -1 1] on average.", "forms": {"A": {"energy, eV": 0.0, "form": "The guest lies off the sites, 1.48 Å from the nearest."}}, "hops": [{"from": "A", "to": "A", "in which": "the guest moves 0.96 Å", "top, eV": 0.01}]}, "notes_on_the_results": {"doubts": ["In at least one method the saddle hardly lies above the resting form, or lies below it, so that method's barrier is too small to resolve at these structures."]}, "run_times": ["r²SCAN relaxation of the perfect supercell, in our DFT code (108 atoms): 93 s on 16 vCPUs (AMD EPYC).", "r²SCAN single points at the full cutoff, on the fine mesh with a search for lower electronic states, and on the coarse mesh, in our DFT code, 4 runs (108 to 109 atoms): 693 to 2,580 s each on 16 vCPUs (AMD EPYC, Intel Xeon).", "single points in PBEsol, RPBE, optB86b-vdW, in our DFT code, 2 runs (108 to 109 atoms): 147 to 593 s each on 8 vCPUs (AMD EPYC).", "relaxations of a reference crystal or molecule in each functional, in our DFT code, 4 runs (1 to 2 atoms): 5 to 13 s each on 8 vCPUs (AMD EPYC).", "a search for forms and paths with the learned potential PET-OMat-S 1.0, which only proposes structures (109 atoms): 351 s on 8 vCPUs (Intel Xeon).", "a stretch of the search for the lowest path, which is many r²SCAN relaxations and elastic bands, in our DFT code, 8 runs (109 atoms): 1,466 to 4,439 s each on 16 vCPUs (AMD EPYC, AMD EPYC 9755, Intel Xeon)."]}